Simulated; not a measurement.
{"formula": "Ba2Sr8Pd", "space_group": "P-1", "property": "Bader charges", "method": {"name": "r²SCAN, with Bader's analysis of the density", "program": "our DFT code", "known_error": "In our tests on over 100 crystals, our DFT code's and VASP's mean charges of an element differed by 0.01 e in the median, and by about 0.3 e at most, in perchlorates, where our DFT code's match a calculation with all the electrons."}, "notes": ["Sites are numbered by element in the order of the structure's list, and are given only where an element's atoms differ by 0.05 e or more.", "A Bader charge is not an oxidation state: in a salt it's usually smaller, and in an alloy it also counts how the atoms share the space.", "Our own script averages the atoms' charges, and gives any maximum of the density on a bond between two like atoms of a non-metal or metalloid to those atoms.", "Electrons between the atoms, as in an electride, count as an atom's unless the density has a maximum there.", "The remaining notes are on the crystal's structure and ground state.", "r²SCAN can give a metal moments that are too large, or that the real one lacks, and can choose the wrong order."], "caution": "The crystal's structure or ground state is in some doubt; see the notes after the results.", "values": {"mean_charges_e": {"Ba": 0.25, "Sr": 0.29, "Pd": -2.83}, "charges_of_unlike_sites_e": {"Sr1": 0.49, "Sr2": 0.54, "Sr3": 0.53, "Sr4": -0.39}, "mean_basin_volumes_Å3": {"Ba": 58.2, "Sr": 51.8, "Pd": 64.8}}, "structure": {"cell": {"a": 7.593, "b": 7.571, "c": 11.581, "alpha": 71.04, "beta": 83.65, "gamma": 71.12}, "sites": [["Ba", "2i", 0.25, 0.4488, 0.6001], ["Sr", "2i", 0.245, 0.2405, 0.0033], ["Sr", "2i", 0.2459, 0.6575, 0.1912], ["Sr", "2i", 0.2458, 0.8498, 0.8054], ["Sr", "2i", 0.2506, 0.0541, 0.3973], ["Pd", "1a", 0, 0, 0]], "relaxed_in": "r²SCAN", "starting_structure": "a calculated one from the Alexandria database"}, "ground_state": {"method": "r²SCAN", "program": "our DFT code", "energy_above_hull_meV_per_atom": 2, "magnetic_order": "ferromagnetic", "kind_of_order_is_decided_in_this_method": false}, "notes_on_the_results": {"notes": ["The remaining notes are on the crystal's structure and ground state.", "The magnetic order is undecided, since a rougher run with opposed spins, which are slight within the atomic spheres, ended near or below parallel spins and wasn't followed up."]}, "run_times": {"this_property": ["Our DFT code, r²SCAN single point with Bader charges (11 atoms, 168 k-points, spin-polarised): 34 min on 16 vCPUs (AMD EPYC)."]}}